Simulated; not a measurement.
{"step": "Mo((CH3)3CN)2(NH2)* → Mo((CH3)3CNH)((CH3)3CN)(NH)*", "face": "β-Mo₂N(001)", "about": "Part of a network of reactions for the thermal atomic layer deposition of Mo2N on itself. The slab was cut from the crystal at rev-vdW-DF2's lattice (a = 4.244, c = 7.987 Å), and is 10.3 Å thick, with its lowest 67% of atoms held and Mo and N outermost. In rev-vdW-DF2 it had the lowest surface energy of 12 endings with the film's own formula, of 8 low-index faces that aren't polar, each in its smallest cell. In rev-vdW-DF2's tests of this slab with Cl, CO and an adatom, a finer k-mesh than the energies' moved an energy of adsorption by up to 0.03 eV (1.3%), a wider cell (where the site was the same) by 0.01 eV (0.4%), and more held layers by 0.01 eV (0.6%), where the percentages are of those energies' mean size. In rev-vdW-DF2 3.5% of the bulk crystal's phonon modes are imaginary, down to 125i cm⁻¹, so it may distort, though this slab didn't. By that functional's static energies this ending would take up more N wherever the film is stable, so a lone fragment here binds to a face that would probably be partly covered. Vibrations are taken on a rigid slab, so by the reduced mass the stretch of a bond to one of its N, other than H's, can be a quarter or more too low. The film is taken to be this form of the crystal, though it may grow in another, or be amorphous.", "method": "Plane-wave PAW DFT in our DFT code. rev-vdW-DF2 made the structures and vibrations, from starts that learned potentials proposed, and r²SCAN+rVV10, optB88-vdW and RPBE are single points on those structures. optB88-vdW is close kin to rev-vdW-DF2, so their agreement shows little, and RPBE has no dispersion, so it binds large fragments too weakly. A star marks what is adsorbed. Each fragment is alone in its cell on a clean face, where a film that grows is crowded and rough. Energies are electronic, with no zero-point energy unless they say so. The slab is Mo108N54, with its lowest 108 atoms held, in a cell of 1.62 nm² by 27.5 Å, with a dipole correction. Its k-mesh is 2×2 shifted for structures and 2×2 shifted for energies, which are extrapolated from a Gaussian smearing of 0.2 eV. Each energy had a search for lower electronic states. rev-vdW-DF2's also tested for a magnet, and the other methods have spin only where it found one. Wavenumbers are with the slab held still, so by the reduced mass the stretch of a bond to one of its atoms is too low, by up to about half where that atom is much the lighter. Reactants and products are each at their lowest found, and apart, from runs that aren't among those timed here. Atoms count as bonded within 1.22 times the sum of their covalent radii plus 0.1 Å, and hollows of different stacking aren't told apart.", "search": "The learned potential PET-MAD began 18 scans and 40 guesses with the bonds half made, and refined the lowest, which it also tried at 24 other places. Another learned potential climbed from 32 copies of the lowest tops. DFT tried 4 of the lowest paths, and a lower one may exist. Moves between sites and conformers are taken to be faster than the step. One calculator jumped between all these structures, which is the likely cause of any warning on its trajectory's energy.", "known_errors": ["Against 15 barriers of small molecules on Ru, Rh, Ir and NiAl, derived from measurements (three are those of functionals that match molecular beams, one of them RPBE), the mean absolute error was 0.41 eV (46% of the mean size) in rev-vdW-DF2, 0.50 (55%) in r²SCAN+rVV10, 0.35 (39%) in optB88-vdW and 0.16 (18%) in RPBE. On average rev-vdW-DF2 put the 7 from the gas 0.56 eV (77%) too low, the 5 splittings on the surface 0.29 eV (31%) too low and the 3 recombinations 0.28 eV (22%) too high. In rev-vdW-DF2, 29 differences between them of over 0.2 eV (0.87 on average) were 58% off, and 86% had the right sign. So rev-vdW-DF2 missed our pass mark (0.2 eV and 25%, with differences under 50% off and 85% right in sign). RPBE met it. Trends between faces are barely tested. No measured case had a halogen, a precursor or a large ligand, or was on Mo or a silicide.", "In all 26 whole reactions that were checked against tabulated enthalpies (of metal halides, carbonyls and RuO₄), all four methods put the way from the gaseous precursor to the film too far uphill, by a mean 1.6 to 1.9 eV a molecule (47% to 57% of the mean size). Their spread doesn't show this error, and how it's shared among the steps is unknown.", "A random 162 steps were searched again on PET-MAD alone, about three times as hard and from another seed. In rev-vdW-DF2 its top was over 0.1 eV lower (about 14% of a typical barrier) in 24, and that much higher in 11. Only 10 of the lower ones were converged saddles that lead to the products, and those were at most 0.5 eV lower.", "As a test of the program alone, VASP made r²SCAN+rVV10 single points on the same structures for 1099 steps of smaller fragments without spin. Its barriers differed from our DFT code's by a mean 0.004 eV (0.6% of their mean size), and by at most 0.03."], "outcome": "The top is a saddle that was converged on DFT's forces, with a negative curvature along its mode. DFT relaxations from its two sides gave the structures before and after it. Those could stop at 0.05 eV/Å, so either may be a shelf and no true minimum.", "top_above_the_reactants_eV": {"rev-vdW-DF2": 1.37, "r²SCAN+rVV10": 1.44, "optB88-vdW": 1.39, "RPBE": 1.27, "range": "0.17 eV, 12% of their mean size (0.07 eV without RPBE)"}, "reaction_energy_eV": {"rev-vdW-DF2": 0.22, "r²SCAN+rVV10": 0.26, "optB88-vdW": 0.2, "RPBE": 0.03, "range": "0.23 eV, 130% of their mean size (0.06 eV without RPBE)", "signs": "too near zero to tell"}, "rates": {"about": "By transition-state theory, at kT/h over the highest in free energy of the top and the two sides, with no tunnelling, diffusion or count of equivalent paths. Where two fragments meet, a constant is per site, and is to be multiplied by both coverages. The adsorbate's atoms vibrate harmonically on a rigid slab, with imaginary modes and those under 50 cm⁻¹ raised to that, which understates the entropy of what is loosely bound.", "°C": [200, 300, 400], "forward": {"rev-vdW-DF2_zero_point_change_to_the_top_eV": -0.17, "rev-vdW-DF2_prefactor_over_the_top_at_300_°C_per_s": "2.8e+13", "log10_rate_constant_per_s": {"rev-vdW-DF2": [0.6, 2.9, 4.6], "r²SCAN+rVV10": [-0.1, 2.3, 4.0], "optB88-vdW": [0.4, 2.7, 4.4], "RPBE": [1.7, 3.8, 5.3], "range": [1.8, 1.5, 1.3], "range_without_RPBE": [0.7, 0.6, 0.6]}}, "backward": {"rev-vdW-DF2_zero_point_change_to_the_top_eV": -0.16, "rev-vdW-DF2_prefactor_over_the_top_at_300_°C_per_s": "1.1e+13", "log10_rate_constant_per_s": {"rev-vdW-DF2": [2.4, 4.3, 5.7], "r²SCAN+rVV10": [2.1, 4.0, 5.4], "optB88-vdW": [2.0, 4.0, 5.4], "RPBE": [1.5, 3.6, 5.1], "range": [0.9, 0.7, 0.6], "range_without_RPBE": [0.4, 0.3, 0.3]}}}, "in_rev-vdW-DF2": {"apart": {"Mo((CH3)3CN)2(NH2)*": "Mo to 4 Mo; N to 1 Mo (×3)", "Mo((CH3)3CNH)((CH3)3CN)(NH)*": "Mo to 4 Mo; N to 1 Mo (×3)"}, "along_the_path": {"before": {"eV_against_the_top_on_the_structures_mesh": -1.31, "parting_N30–H31_Å": 1.02, "forming_N15–H31_Å": 2.94, "bonded": "Mo to 4 Mo; N to 1 Mo (×3)"}, "top": {"eV_against_the_top_on_the_structures_mesh": 0.0, "parting_N30–H31_Å": 1.32, "forming_N15–H31_Å": 1.33, "bonded": "Mo to 4 Mo; N to 1 Mo (×3)"}, "after": {"eV_against_the_top_on_the_structures_mesh": -0.94, "parting_N30–H31_Å": 2.48, "forming_N15–H31_Å": 1.03, "bonded": "Mo to 4 Mo; N to 1 Mo (×3)"}}, "at_the_top": {"bonds_to_the_slab_Å": {"Mo1–Mo(s)": [2.69, 2.69, 2.84, 2.87], "N15–Mo(s)": [2.04], "N29–Mo(s)": [2.07], "N30–Mo(s)": [2.03]}, "own_bonds_Å": {"C2–C6": 1.53, "C6–C7": 1.54, "C6–C11": 1.54, "Mo1–N15": 2.14, "C6–N15": 1.47, "C16–C20": 1.54, "C20–C21": 1.54, "C20–C25": 1.54, "Mo1–N29": 1.89, "C20–N29": 1.46, "Mo1–N30": 2.12, "Mo1–H31": 2.14, "N15–H31": 1.33, "N30–H31": 1.32}, "bader_charge_e": -1.09, "bader_charges_e": {"Mo1": 1.08, "C2": 0.01, "C6": 0.38, "C7": 0.01, "C11": 0.01, "N15": -1.21, "C16": 0.01, "C20": 0.38, "C21": 0.01, "C25": 0.01, "N29": -1.13, "N30": -1.21}, "work_function_eV": {"clean": 4.16, "with_it": 3.46}, "d_band_centre_of_the_bonded_atoms_when_clean_eV": -0.31, "largest_move_of_a_slab_atom_Å": 0.18, "wavenumbers_cm-1": "1685i 36 56 63 71 75 85 110 133 176 185 197 215 219 237 242 251 277 284 288 306 318 341 353 359 375 382 428 480 498 502 510 522 600 612 620 741 768 775 876 880 888 891 917 918 962 984 987 1007 1009 1020 1154 1164 1188 1190 1190 1192 1239 1294 1302 1318 1326 1349 1352 1403 1404 1411 1414 1417 1421 1425 1430 1441 1442 1443 1449 1589 2757 2795 2848 2876 2914 2925 2959 2959 2963 2964 2980 2990 2996 3000 3001 3009 3014 3018 3357", "structure_Å": "Mo1 0.00 0.00 1.67; C2 -1.47 3.66 2.79; H3 -1.40 4.37 1.93; H4 -1.78 4.26 3.65; H5 -2.24 2.90 2.57; C6 -0.10 3.00 3.01; C7 -0.16 2.16 4.30; H8 -0.40 2.79 5.18; H9 0.80 1.67 4.49; H10 -0.95 1.39 4.22; C11 0.97 4.09 3.16; H12 0.74 4.78 3.98; H13 1.96 3.65 3.34; H14 1.03 4.68 2.22; N15 0.25 2.11 1.90; C16 -1.32 -3.72 2.85; H17 -2.24 -3.11 2.78; H18 -1.22 -4.33 1.92; H19 -1.42 -4.42 3.69; C20 -0.08 -2.82 3.00; C21 -0.18 -2.04 4.33; H22 -1.09 -1.42 4.33; H23 -0.23 -2.72 5.19; H24 0.69 -1.39 4.45; C25 1.19 -3.68 3.00; H26 2.09 -3.05 3.06; H27 1.24 -4.28 2.07; H28 1.20 -4.38 3.85; N29 -0.03 -1.87 1.90; N30 2.07 0.40 1.83; H31 1.44 1.53 2.07; H32 2.59 -0.16 2.51; Mo(s) -1.90 0.12 -0.24; Mo(s) 2.19 0.15 -0.19; Mo(s) 0.14 -1.96 -0.16; Mo(s) 0.09 2.19 -0.13"}}, "doubts": ["Some of these results are doubtful; see the notes after them."], "notes_on_the_results": {"doubts": ["Mo((CH3)3CN)2(NH2)* had the program's warning on its electronic state: density in vacuum.", "The top had the program's warning on its electronic state: density in vacuum."]}, "run_times": ["a search for a fragment's poses with the learned potential PET-MAD (194 atoms): 1,768 s on 16 vCPUs (Intel Xeon).", "a search for a step's saddles with the learned potential PET-MAD (194 atoms): 2,711 s on 16 vCPUs (Intel Xeon).", "rev-vdW-DF2 search for a saddle and its ends in our DFT code, with the learned potential PET-MAD choosing the steps, 2 runs (194 atoms): 1,731 to 2,831 s each on 16 vCPUs (AMD EPYC).", "rev-vdW-DF2 relaxation of a slab in our DFT code (162 atoms): 446 s on 16 vCPUs (Intel Xeon).", "rev-vdW-DF2 single point on a slab in our DFT code, with a search for lower electronic states, 3 runs (162 to 194 atoms): 73 to 1,822 s each on 16 vCPUs (AMD EPYC, Intel Xeon).", "r²SCAN+rVV10 single point on a slab in our DFT code, with a search for lower electronic states, 2 runs (162 to 194 atoms): 229 to 1,258 s each on 16 vCPUs (AMD EPYC, Intel Xeon).", "optB88-vdW single point on a slab in our DFT code, with a search for lower electronic states, 2 runs (162 to 194 atoms): 88 to 196 s each on 16 vCPUs (Intel Xeon).", "RPBE single point on a slab in our DFT code, with a search for lower electronic states, 2 runs (162 to 194 atoms): 68 to 91 s each on 16 vCPUs (AMD EPYC, Intel Xeon).", "searches for saddles and their ends with a learned potential, and not DFT (194 atoms): 22 s on one shared H100.", "rev-vdW-DF2 force constants of an adsorbate by finite differences in our DFT code, 6 runs (194 atoms): 1,721 to 5,866 s each on 16 vCPUs (AMD EPYC, Intel Xeon)."]}